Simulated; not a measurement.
{"series": "the reactions of one N vacancy (at N72, a vacancy of N) in a stack of SiO₂ on the polar faces of Al₀.₂₅Ga₀.₇₅N, by the reagent", "what_changes": "the reagent", "about": "These values are gathered from the members' own records, and the series may have further members that aren't given here. A pair of members is compared in the methods that have both. The methods disagree on it if two put it in opposite orders, each by more than any stated margin, and it's otherwise too close to tell if one is within that margin. Signs are counted likewise. A percentage is null where the mean size is within the margin. Agreement between methods doesn't show that they're right.", "quantities": [{"quantity": "the barrier from the start, in eV", "methods_and_checks": ["Plane-wave PAW DFT, with waves that fade out about a cutoff of 510 eV and end at 561, the one k-point (¼, ¼, ¼) and 0.01 eV of Gaussian smearing. A learned potential proposed each route, and r²SCAN and HSE06 each relaxed its ends and its elastic band, unless a member's note says otherwise. The other hybrids are single points on HSE06's path, and the other functionals on r²SCAN's. Each member has its own lowest route, so the partner atoms can differ, as well as what the series changes. A route has a start and an end. Each is this route's own local minimum, with the reactants or the products side by side, and their lowest form can lie well under it. Against 10 measured activation energies of H₂'s reaction with dangling bonds and of the H's loss, with zero-point terms, HSE06 was 0.35 eV off on average (16% of their size). That missed our marks, but beat predicting no change between like cases. The others' mean misses were: HISS 0.36 eV (17%), r²SCAN 0.39 eV (18%). At the Si and Ge of a channel, its barriers counted from H₂ in the gas were on average 0.33 eV too low (21%), and its energies to free an H atom 0.48 eV too high (18%). Some of the measured barriers count from H₂ dissolved in the oxide, which could move that first error by 0.1 eV (6%) either way. Those are all in Si, SiGe, SiC or SiO₂, and no other material's, passivant's or step's energy was checked."], "members": [{"member": "H that leaves", "note": "The step is H in the N vacancy → the vacancy + H on a nearby anion, in a cell of charge +2. In r²SCAN another route's end, with the products placed otherwise, lies 0.08 eV under this one's, so the barrier from there is that much higher.", "HSE06": 2.39, "HISS": 2.66, "r²SCAN": 2.36}, {"member": "H₂", "note": "The step is the N vacancy + H₂ → 2 H on its cations, in a cell of charge +1. In HSE06 and r²SCAN the start's H₂ is stretched, so it is bound to the site and not free. In HSE06 the start lies under 0.03 eV below the top, and so is hardly a minimum. In r²SCAN the start reacted as it relaxed, so it was relaxed again with Al84–H267, Al79–H267 and Ga77–H268 held apart, at about a learned potential's distance. It is no minimum, and energies that count from it depend on that distance. In r²SCAN the program warned that the band's barrier is doubtful. In r²SCAN no point of the path is higher than its start, which stands for the top. The two paths differ in whether Ga57–H267 changes, so some of the functionals' spread may come from that.", "HSE06": 0.02, "HISS": 0.04, "r²SCAN": 0.0}], "agreement": {"margin": 0.05, "all methods": {"on_each_member's_sign": {"agree": 1, "disagree": 0, "too_close_to_tell": 1}, "on_each_pair's_order": {"agree": 1, "disagree": 0}}, "HISS against HSE06": {"on_each_member's_sign": {"agree": 1, "disagree": 0, "too_close_to_tell": 1}, "on_each_pair's_order": {"agree": 1, "disagree": 0}, "mean_difference": 0.145, "mean_absolute_difference_as_percent_of_the_mean_size": 12.0, "mean_absolute_difference_in_changes_between_members_as_percent_of_their_mean_size": 10.5}, "r²SCAN against HSE06": {"on_each_member's_sign": {"agree": 1, "disagree": 0, "too_close_to_tell": 1}, "on_each_pair's_order": {"agree": 1, "disagree": 0}, "mean_difference": -0.025, "mean_absolute_difference_as_percent_of_the_mean_size": 2.1, "mean_absolute_difference_in_changes_between_members_as_percent_of_their_mean_size": 0.4}}}, {"quantity": "the reverse barrier, in eV", "methods_and_checks": ["Plane-wave PAW DFT, with waves that fade out about a cutoff of 510 eV and end at 561, the one k-point (¼, ¼, ¼) and 0.01 eV of Gaussian smearing. A learned potential proposed each route, and r²SCAN and HSE06 each relaxed its ends and its elastic band, unless a member's note says otherwise. The other hybrids are single points on HSE06's path, and the other functionals on r²SCAN's. Each member has its own lowest route, so the partner atoms can differ, as well as what the series changes. A route has a start and an end. Each is this route's own local minimum, with the reactants or the products side by side, and their lowest form can lie well under it. Against 10 measured activation energies of H₂'s reaction with dangling bonds and of the H's loss, with zero-point terms, HSE06 was 0.35 eV off on average (16% of their size). That missed our marks, but beat predicting no change between like cases. The others' mean misses were: HISS 0.36 eV (17%), r²SCAN 0.39 eV (18%). At the Si and Ge of a channel, its barriers counted from H₂ in the gas were on average 0.33 eV too low (21%), and its energies to free an H atom 0.48 eV too high (18%). Some of the measured barriers count from H₂ dissolved in the oxide, which could move that first error by 0.1 eV (6%) either way. Those are all in Si, SiGe, SiC or SiO₂, and no other material's, passivant's or step's energy was checked."], "members": [{"member": "H that leaves", "note": "The step is H in the N vacancy → the vacancy + H on a nearby anion, in a cell of charge +2. In r²SCAN another route's end, with the products placed otherwise, lies 0.08 eV under this one's, so the barrier from there is that much higher.", "HSE06": 0.82, "HISS": 0.92, "r²SCAN": 0.7}, {"member": "H₂", "note": "The step is the N vacancy + H₂ → 2 H on its cations, in a cell of charge +1. In HSE06 and r²SCAN the start's H₂ is stretched, so it is bound to the site and not free. In HSE06 the start lies under 0.03 eV below the top, and so is hardly a minimum. In r²SCAN the start reacted as it relaxed, so it was relaxed again with Al84–H267, Al79–H267 and Ga77–H268 held apart, at about a learned potential's distance. It is no minimum, and energies that count from it depend on that distance. In r²SCAN the program warned that the band's barrier is doubtful. In r²SCAN no point of the path is higher than its start, which stands for the top. The two paths differ in whether Ga57–H267 changes, so some of the functionals' spread may come from that.", "HSE06": 2.17, "HISS": 2.46, "r²SCAN": 2.18}], "agreement": {"margin": 0.05, "all methods": {"on_each_member's_sign": {"agree": 2, "disagree": 0}, "on_each_pair's_order": {"agree": 1, "disagree": 0}}, "HISS against HSE06": {"on_each_member's_sign": {"agree": 2, "disagree": 0}, "on_each_pair's_order": {"agree": 1, "disagree": 0}, "mean_difference": 0.195, "mean_absolute_difference_as_percent_of_the_mean_size": 13.0, "mean_absolute_difference_in_changes_between_members_as_percent_of_their_mean_size": 14.1}, "r²SCAN against HSE06": {"on_each_member's_sign": {"agree": 2, "disagree": 0}, "on_each_pair's_order": {"agree": 1, "disagree": 0}, "mean_difference": -0.055, "mean_absolute_difference_as_percent_of_the_mean_size": 4.3, "mean_absolute_difference_in_changes_between_members_as_percent_of_their_mean_size": 9.6}}}, {"quantity": "the reaction energy, in eV", "methods_and_checks": ["Plane-wave PAW DFT, with waves that fade out about a cutoff of 510 eV and end at 561, the one k-point (¼, ¼, ¼) and 0.01 eV of Gaussian smearing. A learned potential proposed each route, and r²SCAN and HSE06 each relaxed its ends and its elastic band, unless a member's note says otherwise. The other hybrids are single points on HSE06's path, and the other functionals on r²SCAN's. Each member has its own lowest route, so the partner atoms can differ, as well as what the series changes. A route has a start and an end. Each is this route's own local minimum, with the reactants or the products side by side, and their lowest form can lie well under it. Against 10 measured activation energies of H₂'s reaction with dangling bonds and of the H's loss, with zero-point terms, HSE06 was 0.35 eV off on average (16% of their size). That missed our marks, but beat predicting no change between like cases. The others' mean misses were: HISS 0.36 eV (17%), r²SCAN 0.39 eV (18%). At the Si and Ge of a channel, its barriers counted from H₂ in the gas were on average 0.33 eV too low (21%), and its energies to free an H atom 0.48 eV too high (18%). Some of the measured barriers count from H₂ dissolved in the oxide, which could move that first error by 0.1 eV (6%) either way. Those are all in Si, SiGe, SiC or SiO₂, and no other material's, passivant's or step's energy was checked."], "members": [{"member": "H that leaves", "note": "The step is H in the N vacancy → the vacancy + H on a nearby anion, in a cell of charge +2. In r²SCAN another route's end, with the products placed otherwise, lies 0.08 eV under this one's, so the barrier from there is that much higher.", "HSE06": 1.57, "HISS": 1.74, "r²SCAN": 1.66}, {"member": "H₂", "note": "The step is the N vacancy + H₂ → 2 H on its cations, in a cell of charge +1. In HSE06 and r²SCAN the start's H₂ is stretched, so it is bound to the site and not free. In HSE06 the start lies under 0.03 eV below the top, and so is hardly a minimum. In r²SCAN the start reacted as it relaxed, so it was relaxed again with Al84–H267, Al79–H267 and Ga77–H268 held apart, at about a learned potential's distance. It is no minimum, and energies that count from it depend on that distance. In r²SCAN the program warned that the band's barrier is doubtful. In r²SCAN no point of the path is higher than its start, which stands for the top. The two paths differ in whether Ga57–H267 changes, so some of the functionals' spread may come from that.", "HSE06": -2.15, "HISS": -2.42, "r²SCAN": -2.18}], "agreement": {"margin": 0.05, "all methods": {"on_each_member's_sign": {"agree": 2, "disagree": 0}, "on_each_pair's_order": {"agree": 1, "disagree": 0}}, "HISS against HSE06": {"on_each_member's_sign": {"agree": 2, "disagree": 0}, "on_each_pair's_order": {"agree": 1, "disagree": 0}, "mean_difference": -0.05, "mean_absolute_difference_as_percent_of_the_mean_size": 11.8, "mean_absolute_difference_in_changes_between_members_as_percent_of_their_mean_size": 11.8}, "r²SCAN against HSE06": {"on_each_member's_sign": {"agree": 2, "disagree": 0}, "on_each_pair's_order": {"agree": 1, "disagree": 0}, "mean_difference": 0.03, "mean_absolute_difference_as_percent_of_the_mean_size": 3.2, "mean_absolute_difference_in_changes_between_members_as_percent_of_their_mean_size": 3.2}}}]}